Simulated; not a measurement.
{"formula": "La2Hf2O7", "space_group": "Fd-3m", "property": "a first look at the phonon spectrum and its stability", "method": {"name": "harmonic phonons in a learned potential, starting from the crystal as relaxed in r²SCAN", "program": "the learned potential PET-MAD", "settings": {"potential": "PET-MAD"}, "run_in": "PET-MAD", "by_quantity": ["standard entropy: PET-MAD, harmonic, on a structure that the potential relaxed and DFT didn't, at 298 K", "heat capacity: PET-MAD, harmonic, at constant volume, on a structure that the potential relaxed and DFT didn't, at 298 K", "highest phonon at Γ without LO–TO splitting: PET-MAD, harmonic, on a structure that the potential relaxed and DFT didn't"], "in_general": "The potential, and not DFT, relaxes the crystal. Force constants come from moving each atom in a supercell. A potential has no electric fields or spins, so the LO–TO splitting is missing. In PET-MAD, 14 of 217 non-magnetic crystals known at room temperature have imaginary modes, and nine in ten of the stable ones' entropies lie within 8% of measured ones (CRC Handbook; Robie and Hemingway, 1995). The potential gives the forces, and no DFT is run. Our own scripts relax the crystal, and find the force constants and frequencies at the calculated wavevectors. phonopy interpolates, and the scripts sum over its modes."}, "notes": ["Harmonic phonons in the learned potential PET-MAD, which learned r²SCAN, from moving each atom in a supercell at least 15 Å across. The potential itself relaxed the crystal, to 14.14 Å³ per atom, and every value here is for that structure, which DFT didn't relax. The potential has no electric fields, so a polar insulator's LO–TO splitting is missing, and the top of its spectrum may be too low.", "Dispersion: every mode's frequency in cm⁻¹ along three lines from Γ, in the reciprocal axes of the conventional cell, up to the wave that doubles the primitive cell. A point with * is interpolated."], "structure": {"origin_choice": 2, "cell": {"a": 10.773}, "sites": [["La", "16c", 0, 0, 0], ["Hf", "16d", 0.5, 0.5, 0.5], ["O", "8a", 0.125, 0.125, 0.125], ["O", "48f", 0.42, 0.125, 0.125]], "relaxed_in": "r²SCAN", "starting_structure": "a calculated one from the Materials Project"}, "values": {"has_no_imaginary_phonon_by_a_learned_potential": true, "lowest_optical_phonon_at_Γ_(negative_if_imaginary)_by_a_learned_potential_in_cm⁻¹": 42, "highest_phonon_at_Γ_without_the_LO_shift_by_a_learned_potential_in_cm⁻¹": 748, "lowest_phonon_among_the_waves_that_double_the_cell_(negative_if_imaginary)_by_a_learned_potential_in_cm⁻¹": 44, "most_imaginary_phonon_(negative_or_0_if_there_is_none)_by_a_learned_potential_in_cm⁻¹": 0, "top_of_the_phonon_spectrum_by_a_learned_potential_in_cm⁻¹": 755, "mean_phonon_frequency_by_a_learned_potential_in_cm⁻¹": 304, "ratio_of_the_lowest_phonon_gap's_upper_edge_to_its_lower_(1_if_there_is_no_gap)_by_a_learned_potential": 1.11, "zero-point_energy_by_a_learned_potential_in_meV_per_atom": 56.5, "vibrational_entropy_at_298_K_by_a_learned_potential_in_J/(K·mol_of_atoms)": 23.6, "harmonic_heat_capacity_at_298_K_by_a_learned_potential_in_J/(K·mol_of_atoms)": 20.3}, "notes_on_the_results": {"notes": ["Stability: no mode is imaginary at the wavevectors that were calculated, and the interpolation finds none between them, though it can miss a weak instability to a uniform strain.", "At Γ the optical modes are at 42 (×3), 82 (×3), 87 (×2), 104 (×3), 131 (×2), 132 (×3), 163 (×3), 206, 238 (×3), 238 (×3), 264, 276 (×3), 286 (×3), 302 (×3), 313 (×2), 319 (×2), 351 (×3), 359, 388 (×3), 483, 491 (×3), 500 (×3), 565 (×3), 570 (×3) and 748 (×3) cm⁻¹. The whole spectrum's top is 755 cm⁻¹.", "On the zone's boundary, where a wave doubles the cell, the lowest mode at each point is 44 cm⁻¹ at L and 55 cm⁻¹ at X. The softest has 100% of its kinetic energy on La, and moves the atoms mostly across the wavevector. La moves furthest.", "Branches, with each element's share of their kinetic energy: 50 from 0 to 414 cm⁻¹ (53% O, 24% La, 24% Hf); 16 from 459 to 755 cm⁻¹ (98% O). The gap between them is 45 cm⁻¹ wide, and the frequency of its upper edge is 1.11 times that of its lower edge.", "The mean frequency is 304 cm⁻¹. By element it is 125 for La, 158 for Hf and 397 for O. At 298 K the root-mean-square displacement along one axis is 0.088 Å for La, 0.058 Å for Hf and 0.081 Å for O.", "The zero-point energy is 56.5 meV per atom, and the vibrational free energy, with it, is 22 meV per atom at 298 K, −79 at 600 K and −268 at 1000 K. At 298 K the entropy is 23.6 and the heat capacity at constant volume 20.3 J/(K·mol of atoms), which is 81% of 3R. These leave out anharmonicity, thermal expansion and any part of the electrons or spins.", "Along (ζ, 0, 0), ζ = 0: 0 (×3), 42 (×3), 82 (×3), 87 (×2), 104 (×3), 131 (×2), 132 (×3), 163 (×3), 206, 238 (×3), 238 (×3), 264, 276 (×3), 286 (×3), 302 (×3), 313 (×2), 319 (×2), 351 (×3), 359, 388 (×3), 483, 491 (×3), 500 (×3), 565 (×3), 570 (×3), 748 (×3); ζ = 1/2*: 49 (×2), 52 (×2), 56, 83, 88 (×2), 88, 101, 104, 113 (×2), 123, 132 (×2), 136, 143, 158 (×2), 160, 184, 196 (×2), 198, 227, 241, 244, 251 (×2), 269, 274, 287 (×2), 300 (×2), 306, 309 (×2), 312, 315, 320, 354 (×2), 363, 372, 381 (×2), 388, 391, 462, 476 (×2), 501 (×2), 512, 566, 571 (×2), 573, 574 (×2), 580, 747, 751 (×2); ζ = 1: 55 (×2), 71 (×2), 79 (×2), 81 (×2), 119 (×2), 126 (×2), 134 (×2), 138 (×2), 145 (×2), 146 (×2), 179 (×2), 186 (×2), 202 (×2), 229 (×2), 249 (×2), 249 (×2), 289 (×2), 298 (×2), 309 (×2), 313 (×2), 335 (×2), 355 (×2), 371 (×2), 379 (×2), 402 (×2), 466 (×2), 491 (×2), 504 (×2), 569 (×2), 575 (×2), 578 (×2), 702 (×2), 750 (×2).", "Along (ζ, ζ, 0), ζ = 0: as above; ζ = 1/2*: 47, 55, 55, 69, 73, 83, 86, 86, 99, 106, 113, 119, 122, 129, 132, 138, 145, 146, 157, 162, 169, 178, 180, 190, 201, 229, 229, 236, 246, 261, 267, 270, 270, 277, 290 (×2), 295, 310, 325, 325, 326, 337, 357, 359, 360, 374, 379, 384, 386, 409, 467, 475, 482, 494, 501, 513, 566, 571, 573, 573, 575, 577, 645, 746, 747, 752; ζ = 1: 55 (×2), 71 (×2), 79 (×2), 81 (×2), 119 (×2), 126 (×2), 134 (×2), 138 (×2), 145 (×2), 146 (×2), 179 (×2), 186 (×2), 202 (×2), 229 (×2), 249 (×2), 249 (×2), 289 (×2), 298 (×2), 309 (×2), 313 (×2), 335 (×2), 355 (×2), 371 (×2), 379 (×2), 402 (×2), 466 (×2), 491 (×2), 504 (×2), 569 (×2), 575 (×2), 578 (×2), 702 (×2), 750 (×2).", "Along (ζ, ζ, ζ), ζ = 0: as above; ζ = 1/4*: 40 (×2), 42, 55 (×2), 83, 84 (×2), 90 (×2), 102, 105, 116 (×2), 133 (×2), 138 (×2), 153, 163 (×2), 176, 200, 203 (×2), 225, 242, 251, 256 (×2), 276 (×2), 286, 286, 291 (×2), 292 (×2), 311 (×2), 329 (×2), 352, 354 (×2), 369, 383 (×2), 385, 389, 463, 478 (×2), 500 (×2), 507, 565, 570, 570 (×2), 574 (×2), 576, 748 (×2), 755; ζ = 1/2: 44, 59 (×2), 65 (×2), 87 (×2), 92 (×2), 99, 121, 125 (×2), 131 (×2), 133, 153 (×2), 160 (×2), 161, 170, 190 (×2), 199, 215, 226, 241 (×2), 263, 264, 278 (×2), 285 (×2), 293, 303 (×2), 303 (×2), 348 (×2), 351, 364 (×2), 370 (×2), 386, 388, 414, 469 (×2), 497 (×2), 499, 507, 564, 569, 574 (×2), 576 (×2), 669, 745, 748 (×2)."]}, "run_times": {"this_calculation": ["The learned potential PET-MAD, relaxation, and finite-displacement phonons in a supercell (176 atoms, 132 displacements): 74 s on 4 vCPUs (AMD EPYC).", "phonopy, phonon spectrum and thermal properties from given force constants (22 atoms): 2 s on 4 vCPUs (AMD EPYC).", "phonopy, phonon dispersion from given force constants (22 atoms): 1 s on 4 vCPUs (AMD EPYC).", "Together these used 5.1 vCPU-minutes."]}}